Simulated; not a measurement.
{"formula": "Zr3GeO8", "space_group": "I-42m", "property": "Seebeck coefficient against doping and temperature", "of": {"carriers": "electrons"}, "method": {"name": "Boltzmann equation at a constant relaxation time, on r²SCAN's bands with spin–orbit coupling", "program": "The DFT code and BoltzTraP2 26.3.1", "known_error": "In our only tests with gaps over 1 eV in r²SCAN, on three oxides and TiCoSb, whose gaps reach 2.2 eV, it fell short of all 14 measured coefficients, typically by a third."}, "notes": ["BoltzTraP2 interpolated the bands from 139 k-points that symmetry leaves distinct, and misses further points near the edges by about 1 meV.", "Each mass is that of one parabolic band with as many electrons and the same conductivity or Seebeck coefficient.", "The values without an axis are for grains of all orientations side by side.", "While one sign of carrier conducts, the coefficient depends on how the relaxation time changes with energy, and not on its length. The second set of values has scattering in proportion to the density of states, which in doped crystals missed measurements by more, nearly always falling short, and sometimes had the wrong sign.", "Doping only moves the Fermi level in the static crystal's bands, which is crude at 10²¹ per cm³. Phonon drag and polarons are left out, and whether the crystal can be so doped or so heated isn't calculated.", "The remaining notes are on the crystal's structure and ground state.", "The gap in r²SCAN is typically 20 to 30% too narrow, by our tests."], "caution": "Some of these results are doubtful; see the notes after them.", "structure": {"cell": {"a": 5.015, "c": 10.493}, "sites": [["Zr", "2a", 0, 0, 0], ["Zr", "4d", 0, 0.5, 0.25], ["Ge", "2b", 0, 0, 0.5], ["O", "8i", 0.1961, 0.1961, 0.1598], ["O", "8i", 0.2132, 0.2132, 0.4113]], "relaxed_in": "r²SCAN", "starting_structure": "a measured one from the Crystallography Open Database"}, "values": {"net_doping_per_cm3": [1e+18, 1e+19, 1e+20, 1e+21], "seebeck_coefficient_microvolt_per_K": {"300 K": [-650, -453, -264, -120], "600 K": [-768, -569, -373, -189], "900 K": [-823, -624, -427, -234]}, "seebeck_coefficient_with_scattering_by_density_of_states_microvolt_per_K": {"300 K": [-558, -361, -174, -36], "600 K": [-672, -474, -278, -102], "900 K": [-743, -545, -348, -160]}, "seebeck_coefficient_by_axis_microvolt_per_K": {"a": {"300 K": [-647, -450, -261, -118], "600 K": [-765, -567, -371, -188], "900 K": [-820, -622, -424, -231]}, "c": {"300 K": [-670, -472, -284, -131], "600 K": [-779, -581, -384, -195], "900 K": [-834, -636, -438, -245]}}, "conductivity_over_relaxation_time_1e18_per_ohm_m_s": {"300 K": [0.018, 0.18, 1.8, 16], "600 K": [0.013, 0.13, 1.3, 11], "900 K": [0.0093, 0.093, 0.92, 8.5]}, "conductivity_over_relaxation_time_by_axis_1e18_per_ohm_m_s": {"a": {"300 K": [0.024, 0.24, 2.3, 20], "600 K": [0.017, 0.17, 1.6, 14], "900 K": [0.012, 0.12, 1.1, 11]}, "c": {"300 K": [0.0078, 0.078, 0.78, 7.8], "600 K": [0.0063, 0.063, 0.63, 5.7], "900 K": [0.0047, 0.047, 0.47, 4.3]}}, "fermi_level_above_the_conduction_band_bottom_eV": {"300 K": [-0.12, -0.06, 0.0, 0.09], "600 K": [-0.33, -0.21, -0.09, 0.05], "900 K": [-0.56, -0.38, -0.21, -0.02]}, "conductivity_mass_in_electron_masses": {"300 K": [1.5, 1.5, 1.6, 1.8], "600 K": [2.1, 2.1, 2.2, 2.5], "900 K": [3.0, 3.0, 3.1, 3.3]}, "seebeck_mass_in_electron_masses": {"300 K": [3.4, 3.4, 3.5, 4.5], "600 K": [4.2, 4.2, 4.2, 4.4], "900 K": [4.3, 4.3, 4.3, 4.3]}, "highest_power_factor_over_relaxation_time_1e10_W_per_m_K2_s": {"300 K": 23, "600 K": 41, "900 K": 46}, "doping_at_that_power_factor_per_cm3": {"300 K": 1e+21, "600 K": 1e+21, "900 K": 1e+21}, "seebeck_coefficient_at_that_power_factor_microvolt_per_K": {"300 K": -120, "600 K": -189, "900 K": -234}, "gap_of_these_bands_eV": 4.6}, "ground_state": {"method": "r²SCAN", "program": "dft", "energy_above_hull_meV_per_atom": 2, "magnetic_order": "none"}, "notes_on_the_results": {"notes": ["The bands have a gap of 4.60 eV, against a gap of 4.60 eV without spin–orbit coupling.", "Within 0.3 eV of their bottom, the conduction bands have minima at the zone-boundary point k = (0.5, 0.5, 0) (2 valleys), at a point near k = (0.51, 0, 0.01) (4 valleys, with one spin, 0.05 eV higher), at the zone-boundary point k = (0.5, 0.5, 0.5) (2 valleys, with one spin, 0.08 eV higher) and at a point near k = (0.51, 0, 0.01) (4 valleys, with one spin, 0.09 eV higher). Here k is in the reciprocal axes of the conventional cell. Valleys with a barrier of under 15 meV between them count as one. Where the coupling parts the spins, a valley that is named for a point may lie beside it.", "The highest power factor is sought among the dopings of 10¹⁷ to 10²¹ per cm³ that give the coefficient the carriers' own sign, and leave the Fermi level within 0.5 eV of the gap. At 300, 600 and 900 K it is still rising at one of those limits."]}, "run_times": {"this_property": ["r²SCAN+SOC single point with band energies, 2 runs (12 atoms, 75 k-points): 34 s (bands at 38 k-points) and 37 s (bands at 141 k-points) on 16 vCPUs (AMD EPYC).", "BoltzTraP2, band interpolation and Boltzmann transport (12 atoms, 24 bands, 139 irreducible k-points): 13 s on 4 vCPUs (AMD EPYC).", "BoltzTraP2, band interpolation and search for valleys (12 atoms, 24 bands, 139 irreducible k-points): 3 s on 4 vCPUs (AMD EPYC).", "Together these used 20 vCPU-minutes."]}}